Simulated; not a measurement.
{"material": "amorphous Al₀.₈Si₀.₂O₀.₃₆N₀.₈₃ on GaN", "family": "amorphous insulators on GaN and silicon carbide", "design": {"channel": "GaN", "host": "Al", "guest": "Si", "share": 0.2, "nitrogen": 0.7}, "what": "one cell of amorphous Al₀.₈Si₀.₂O₀.₃₆N₀.₈₃", "formula": "Al48N50O21Si12", "method": "Quenched from the melt with the learned potential PET-MAD, which also gave the vibrations, and relaxed with its cell in r²SCAN (our DFT code). The gap with vibrations is from one snapshot, so its difference from the gap at rest is noisy. A gap is at Γ. It passes over one filled level for every 20 anions, and up to as many empty ones that are spread over fewer than ten atoms. Our DFT code is version 0.2.0, and VASP is version 6.6.1, in our patched build r10. PET-MAD gives forces in two ways, as the gradient of its energy and by a quicker direct prediction, which needn't agree with it. This cell was quenched with the gradient, and the glasses in the method's own check against measurements with the direct forces. The optical permittivity is from r²SCAN in VASP.", "check_against_measurements": {"summary": "Barriers for holes were compared with 18 photoemission values from three groups, mostly of simple oxides on GaN. A change of insulator within one group's values was 0.63 eV off, against 1.03 eV for predicting no change, but among the metal oxides alone it was hardly better than predicting no change. Barriers for electrons failed the same check (1.6 eV off, no better than no change), and oxynitrides, the interface's own dipole and the other properties are unchecked.", "properties": {"barrier for holes": {"bar": "missed, with an error in a change of 0.63 eV, where 0.5 was allowed and predicting no change gives 1.03", "least_change_taken_as_resolved": "0.65 eV"}}, "failed": {"barrier for electrons": "an error in a change of 1.63 eV, against a bar of 0.50 and 1.60 for predicting no change"}}, "known_limit": "Against 12 measured cases on GaN and SiC, ten of this method's conduction edges were within about 0.8 eV, as often high as low. MgO's was about 3 eV too low, and that of an oxide of Al and Ti 1.5 eV too high. So a change in the barrier for electrons between insulators was no better than predicting none.", "caveats": ["By our own rule, a cell is partly crystallised if its cations' strongest Bragg peak is over half a perfect crystal's. Glassy ones have 0.15 to 0.4 of it, and some lie between.", "The hybrid's gaps of these glasses can miss those of real films by about 2 eV either way. Silica's is 9.9 eV against a measured 8.9 (Afanas'ev and Stesmans, 2000), and MgO's barriers on GaN are 2.3 eV for holes and 0.1 for electrons, against a measured 1.2 and 2.8 (Supardan and colleagues, 2019)."], "quench_ps": 13.8, "partly_crystallised": false, "density_g_cm3": 3.075, "optical_permittivity_zz": 3.897, "gap_ev": {"r2scan": 3.273, "hse06": 4.073, "dielectric_dependent_pbe0": 4.865, "dielectric_dependent_pbe0_with_vibrations": 4.692}, "cations": {"Al": {"anions_around": 4.229, "median_bond_angstrom": 1.882}, "Si": {"anions_around": 4.0, "median_bond_angstrom": 1.731}}, "largest_force_left_ev_angstrom": 0.031, "structure_from_learned_potential": {"lattice_angstrom": [[11.33, 0.0, 0.0], [0.0, 11.33, 0.0], [0.0, 0.0, 11.33]], "sites_fractional": [["Al", 0.7751, 0.6746, 0.0698], ["Al", 0.4449, 0.211, 0.065], ["Al", 0.8753, 0.8564, 0.6771], ["N", 0.0946, 0.857, 0.4813], ["N", 0.4826, 0.3078, 0.7589], ["Al", 0.948, 0.1236, 0.5413], ["Al", 0.5665, 0.4487, 0.6949], ["Al", 0.3293, 0.3192, 0.8504], ["Al", 0.2528, 0.1234, 0.4727], ["O", 0.4582, 0.5525, 0.6345], ["O", 0.9507, 0.451, 0.6183], ["Al", 0.3632, 0.8186, 0.7395], ["N", 0.6116, 0.6862, 0.4714], ["N", 0.6513, 0.7306, 0.949], ["O", 0.7714, 0.3459, 0.038], ["N", 0.6034, 0.9677, 0.5063], ["N", 0.7041, 0.094, 0.1697], ["N", 0.8731, 0.9778, 0.5659], ["Al", 0.6669, 0.833, 0.4182], ["Si", 0.9793, 0.167, 0.9886], ["Al", 0.0086, 0.6442, 0.9552], ["O", 0.3215, 0.0174, 0.9351], ["Al", 0.8274, 0.5298, 0.2542], ["N", 0.8382, 0.6147, 0.9229], ["N", 0.9456, 0.0966, 0.3703], ["Al", 0.45, 0.4274, 0.2266], ["Si", 0.1455, 0.9388, 0.6064], ["N", 0.9484, 0.7181, 0.6313], ["N", 0.5803, 0.9043, 0.2911], ["Si", 0.8899, 0.7923, 0.243], ["N", 0.3213, 0.676, 0.4685], ["Si", 0.4625, 0.8371, 0.2234], ["O", 0.946, 0.4398, 0.2191], ["Al", 0.0302, 0.9244, 0.8816], ["Si", 0.197, 0.3106, 0.3093], ["Si", 0.8558, 0.3299, 0.9236], ["Al", 0.4695, 0.6369, 0.3919], ["Al", 0.6208, 0.2186, 0.2375], ["N", 0.2934, 0.4694, 0.8951], ["O", 0.8499, 0.2551, 0.5333], ["Al", 0.9799, 0.4693, 0.4643], ["Al", 0.8837, 0.3193, 0.6734], ["N", 0.3404, 0.2585, 0.5203], ["N", 0.8516, 0.7987, 0.3948], ["Al", 0.8421, 0.1452, 0.252], ["Al", 0.7115, 0.9901, 0.6183], ["N", 0.9947, 0.8989, 0.2386], ["O", 0.5445, 0.1981, 0.3755], ["N", 0.4604, 0.6905, 0.2391], ["Al", 0.282, 0.8488, 0.4466], ["Al", 0.6602, 0.9338, 0.1441], ["Al", 0.2023, 0.539, 0.7837], ["N", 0.9506, 0.1757, 0.7136], ["Al", 0.1083, 0.1571, 0.7456], ["Si", 0.3257, 0.6068, 0.611], ["Al", 0.4516, 0.322, 0.4236], ["N", 0.5444, 0.3258, 0.1402], ["Al", 0.6557, 0.5297, 0.4587], ["O", 0.4017, 0.6813, 0.0013], ["N", 0.0552, 0.8034, 0.9845], ["Al", 0.4513, 0.9572, 0.5838], ["N", 0.3004, 0.2541, 0.9997], ["N", 0.4694, 0.8679, 0.8577], ["Al", 0.2185, 0.4131, 0.04], ["N", 0.0343, 0.6137, 0.4216], ["N", 0.1953, 0.1559, 0.3245], ["Al", 0.7537, 0.3339, 0.4473], ["N", 0.4982, 0.8875, 0.079], ["Al", 0.7021, 0.1088, 0.0053], ["Al", 0.3802, 0.2155, 0.6661], ["N", 0.0521, 0.5939, 0.8069], ["Al", 0.058, 0.5634, 0.1893], ["Al", 0.0064, 0.3288, 0.1341], ["N", 0.5141, 0.4733, 0.3721], ["N", 0.1242, 0.0867, 0.5826], ["N", 0.2655, 0.6906, 0.7293], ["Si", 0.5084, 0.7776, 0.9701], ["N", 0.0007, 0.3173, 0.9703], ["N", 0.1537, 0.3643, 0.1794], ["N", 0.9664, 0.1654, 0.1421], ["N", 0.0829, 0.0846, 0.9091], ["Al", 0.6477, 0.4301, 0.0632], ["O", 0.0966, 0.541, 0.0386], ["N", 0.1954, 0.6372, 0.2363], ["O", 0.3436, 0.3423, 0.3046], ["N", 0.8368, 0.165, 0.9255], ["N", 0.5394, 0.1193, 0.9505], ["O", 0.7071, 0.549, 0.1526], ["Al", 0.3313, 0.6442, 0.1564], ["Al", 0.5636, 0.161, 0.7858], ["N", 0.9144, 0.6569, 0.1821], ["N", 0.1793, 0.017, 0.1374], ["Al", 0.1015, 0.8745, 0.1205], ["Al", 0.5243, 0.0364, 0.3819], ["Al", 0.2202, 0.1052, 0.0049], ["O", 0.3664, 0.4935, 0.1101], ["N", 0.8793, 0.9441, 0.8223], ["O", 0.7654, 0.8136, 0.1623], ["Al", 0.6141, 0.7186, 0.6409], ["Al", 0.3009, 0.0436, 0.2473], ["O", 0.639, 0.3939, 0.5529], ["O", 0.7546, 0.2675, 0.3067], ["N", 0.1262, 0.3788, 0.4297], ["O", 0.4799, 0.8029, 0.6363], ["N", 0.2247, 0.4999, 0.626], ["Si", 0.6882, 0.598, 0.8718], ["N", 0.8058, 0.4852, 0.4088], ["Si", 0.4562, 0.9845, 0.9546], ["Si", 0.9782, 0.7338, 0.4847], ["N", 0.3675, 0.0083, 0.4335], ["Al", 0.9457, 0.9402, 0.4117], ["Al", 0.1904, 0.6013, 0.3918], ["O", 0.7062, 0.9548, 0.987], ["N", 0.7133, 0.8378, 0.6988], ["Al", 0.7274, 0.8651, 0.8612], ["N", 0.706, 0.1063, 0.7332], ["N", 0.8252, 0.3979, 0.798], ["Al", 0.9029, 0.544, 0.7503], ["O", 0.4285, 0.1077, 0.1838], ["Al", 0.063, 0.0773, 0.2475], ["Al", 0.2137, 0.3547, 0.5729], ["Al", 0.0944, 0.7187, 0.7141], ["N", 0.6705, 0.5841, 0.7229], ["N", 0.583, 0.5013, 0.934], ["Al", 0.4274, 0.5303, 0.9598], ["N", 0.2902, 0.9065, 0.6184], ["N", 0.2311, 0.2595, 0.7314], ["O", 0.3265, 0.8775, 0.2661], ["O", 0.0903, 0.8827, 0.7345], ["O", 0.4594, 0.0819, 0.6879], ["Si", 0.8445, 0.0932, 0.7888]]}, "structure_after_r2scan": {"lattice_angstrom": [[10.938, -0.21, -0.042], [-0.21, 11.412, 0.104], [-0.042, 0.104, 11.55]], "sites_fractional": [["Al", 0.7736, 0.6769, 0.0771], ["Al", 0.4462, 0.2139, 0.061], ["Al", 0.8764, 0.8557, 0.6822], ["N", 0.0924, 0.8598, 0.4837], ["N", 0.4885, 0.3089, 0.7602], ["Al", 0.9427, 0.1223, 0.541], ["Al", 0.5792, 0.4495, 0.704], ["Al", 0.332, 0.3214, 0.8472], ["Al", 0.2525, 0.1258, 0.4709], ["O", 0.4755, 0.5734, 0.6534], ["O", 0.9457, 0.4491, 0.6099], ["Al", 0.3636, 0.8218, 0.7419], ["N", 0.6143, 0.6844, 0.4758], ["N", 0.649, 0.7314, 0.9509], ["O", 0.7869, 0.3551, 0.0335], ["N", 0.6039, 0.9659, 0.5086], ["N", 0.7012, 0.0932, 0.1667], ["N", 0.8733, 0.9734, 0.5681], ["Al", 0.6677, 0.8338, 0.4225], ["Si", 0.9838, 0.1667, 0.9896], ["Al", 0.0064, 0.6432, 0.948], ["O", 0.3153, 0.0083, 0.933], ["Al", 0.8235, 0.5272, 0.2536], ["N", 0.837, 0.6143, 0.9427], ["N", 0.9406, 0.0934, 0.3694], ["Al", 0.4603, 0.426, 0.2239], ["Si", 0.1429, 0.941, 0.6063], ["N", 0.9411, 0.7163, 0.6312], ["N", 0.5807, 0.909, 0.2951], ["Si", 0.8905, 0.7918, 0.2485], ["N", 0.3234, 0.676, 0.471], ["Si", 0.4577, 0.8406, 0.2268], ["O", 0.9439, 0.4411, 0.2161], ["Al", 0.0314, 0.9242, 0.8827], ["Si", 0.1979, 0.3122, 0.3028], ["Si", 0.8656, 0.3333, 0.918], ["Al", 0.4707, 0.6385, 0.3891], ["Al", 0.6119, 0.211, 0.233], ["N", 0.2855, 0.4656, 0.8956], ["O", 0.8419, 0.2501, 0.5308], ["Al", 0.9758, 0.4719, 0.4605], ["Al", 0.8797, 0.3161, 0.6684], ["N", 0.3419, 0.2612, 0.5194], ["N", 0.8499, 0.7989, 0.3964], ["Al", 0.8386, 0.1434, 0.2521], ["Al", 0.71, 0.9832, 0.6245], ["N", 0.9991, 0.9006, 0.239], ["O", 0.5511, 0.2005, 0.3806], ["N", 0.4621, 0.696, 0.2404], ["Al", 0.2774, 0.8475, 0.4472], ["Al", 0.6611, 0.9329, 0.1458], ["Al", 0.1989, 0.5368, 0.7803], ["N", 0.9493, 0.1762, 0.7093], ["Al", 0.1097, 0.1567, 0.742], ["Si", 0.3333, 0.6147, 0.6153], ["Al", 0.4564, 0.3248, 0.4232], ["N", 0.5503, 0.325, 0.1362], ["Al", 0.6573, 0.5294, 0.4599], ["O", 0.3947, 0.6801, 0.0018], ["N", 0.0596, 0.8042, 0.9844], ["Al", 0.4495, 0.9597, 0.5847], ["N", 0.3007, 0.2502, 0.9916], ["N", 0.4726, 0.8704, 0.8611], ["Al", 0.186, 0.3972, 0.0199], ["N", 0.0353, 0.6184, 0.4314], ["N", 0.1931, 0.1576, 0.3246], ["Al", 0.7455, 0.327, 0.4404], ["N", 0.4936, 0.8875, 0.0809], ["Al", 0.7028, 0.1071, 0.0061], ["Al", 0.3816, 0.2206, 0.6644], ["N", 0.0428, 0.5909, 0.8012], ["Al", 0.0569, 0.5646, 0.1815], ["Al", 0.9953, 0.3264, 0.1372], ["N", 0.5172, 0.4767, 0.3703], ["N", 0.1242, 0.0875, 0.5829], ["N", 0.2636, 0.6906, 0.7291], ["Si", 0.5049, 0.7787, 0.9743], ["N", 0.0169, 0.318, 0.9717], ["N", 0.153, 0.3574, 0.1725], ["N", 0.9631, 0.1623, 0.1394], ["N", 0.0818, 0.0858, 0.9074], ["Al", 0.6544, 0.43, 0.0562], ["O", 0.0917, 0.5431, 0.0349], ["N", 0.1981, 0.6255, 0.2411], ["O", 0.35, 0.3383, 0.3015], ["N", 0.8389, 0.1697, 0.9234], ["N", 0.5385, 0.1204, 0.9496], ["O", 0.6997, 0.5458, 0.1538], ["Al", 0.334, 0.6354, 0.1573], ["Al", 0.5634, 0.1604, 0.7859], ["N", 0.9133, 0.6586, 0.1912], ["N", 0.1825, 0.0227, 0.1364], ["Al", 0.1036, 0.8778, 0.1187], ["Al", 0.5277, 0.0362, 0.3871], ["Al", 0.2228, 0.1025, 0.0013], ["O", 0.3818, 0.4956, 0.1129], ["N", 0.8779, 0.9469, 0.8237], ["O", 0.763, 0.8127, 0.1661], ["Al", 0.6088, 0.709, 0.6441], ["Al", 0.3031, 0.0487, 0.251], ["O", 0.6361, 0.3961, 0.5552], ["O", 0.756, 0.2659, 0.3004], ["N", 0.1343, 0.3927, 0.4219], ["O", 0.479, 0.8042, 0.639], ["N", 0.2386, 0.4968, 0.6302], ["Si", 0.694, 0.6016, 0.878], ["N", 0.8046, 0.4798, 0.4051], ["Si", 0.4551, 0.9835, 0.9551], ["Si", 0.9762, 0.7346, 0.488], ["N", 0.3644, 0.0108, 0.433], ["Al", 0.9438, 0.9408, 0.417], ["Al", 0.1903, 0.5885, 0.3939], ["O", 0.7082, 0.9552, 0.9898], ["N", 0.7095, 0.8333, 0.7048], ["Al", 0.7192, 0.8688, 0.8623], ["N", 0.7029, 0.0988, 0.7352], ["N", 0.8284, 0.3928, 0.7929], ["Al", 0.8878, 0.5468, 0.7272], ["O", 0.4374, 0.1164, 0.187], ["Al", 0.0607, 0.0729, 0.2447], ["Al", 0.2174, 0.3587, 0.5679], ["Al", 0.0918, 0.7181, 0.7136], ["N", 0.6987, 0.5825, 0.7279], ["N", 0.5818, 0.5001, 0.9294], ["Al", 0.4228, 0.5292, 0.9649], ["N", 0.2891, 0.9066, 0.6204], ["N", 0.2328, 0.2637, 0.7276], ["O", 0.3207, 0.881, 0.2696], ["O", 0.0839, 0.8814, 0.7326], ["O", 0.4561, 0.0861, 0.6845], ["Si", 0.845, 0.0934, 0.7914]]}, "run_times": ["r²SCAN and HSE06 on the channel's crystal in our DFT code (4 atoms): 11 s on 16 vCPUs (Intel Xeon).", "melt and quench of the insulator on the channel with PET-MAD, 10 runs (319 atoms): 849 to 1,634 s each on 16 vCPUs (AMD EPYC, Intel Xeon).", "r²SCAN relaxation of the stack in our DFT code, 10 runs (409 atoms): 295 to 2,031 s each on 16 vCPUs (AMD EPYC, Intel Xeon).", "melt, quench and vibrations of the glass with PET-MAD, on its energy's gradient, 6 runs (131 atoms): 5,900 to 5,985 s each on 4 vCPUs (AMD EPYC).", "r²SCAN relaxation of the glass in our DFT code, 6 runs (131 atoms): 82 to 400 s each on 16 vCPUs (AMD EPYC, Intel Xeon).", "levels of the glass in our DFT code, once with HSE06 and twice with dielectric-dependent PBE0, 6 runs (131 atoms): 157 to 368 s each on 16 vCPUs (AMD EPYC, Intel Xeon)."]}